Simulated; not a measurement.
{"material": "amorphous SiO₂/largely crystalline HfO₂ with an oxide layer of 75% B and 25% Ag", "family": "dipole layers between amorphous silica and largely crystalline hafnia", "design": {"dopant": "Ag", "codopant": "B", "share": 75}, "added_cations_1e14_per_cm2": {"Ag": 1.81, "B": 5.44}, "method": "Learned potentials made this structure. NEP89 quenched the two films, and PET-MAD relaxed them, and then, with every mass set to 25 u, melted the middle of the stack at 5000 K, held it at 3200 K for 4.5 ps, cooled it to 1400 K in 9 ps and then to 100 K, and relaxed it. r²SCAN at 500 eV (PAW, Γ point, dipole correction) then relaxed it for up to 12 steps, towards 0.12 eV/Å. Atoms tagged 0 stayed where the potentials put them, and those tagged 2 moved as one body. The undoped stacks' and crystalline oxides' values were calculated beforehand in the DFT code, with the same PAW files. A threshold shift is the vacuum step of a blank, which is the same stack with a layer of HfO₂, less this stack's.", "check_against_measurements": "This method missed its check: for six elements, differences between mean shifts were 0.32 V off, where 0.25 was allowed and predicting no change gives 0.44. That supports a large change's direction, and not its size. The other quantities are unchecked. No measured shift was compared for Ag. No measured shift was compared for B.", "limits": "There is no silicon channel, gate metal or fixed charge, and the layer was put at the interface by hand. The potentials have no explicit long-range electrostatics. PET-MAD's energies favour large dipoles more than r²SCAN's do, so it probably exaggerates differences between layers. The slab's free faces can set its gap. The melt's height is fixed by an assumed volume for each oxide, which the added thickness mostly repeats.", "note": "This is one small glass. Its step scatters from glass to glass by 0.6 to 1.2 V, depending on the layer, so only the mean of many is a prediction. A state's shares are as the DFT code divides it among the atoms, and another division would give other shares.", "zero_of_the_shifts": "The blank only adds HfO₂ to HfO₂, which should shift nothing, yet its vacuum step lies 0.26 ± 0.05 V from that of the stack with no layer, for an unknown cause. So the zero of these shifts is unsure by about that much, and those from the blank were mostly more negative than the measured ones.", "threshold_shift_of_all_cells_V": {"mean": -0.613, "standard_error": 0.095, "cells": 127, "mean_from_the_stack_with_no_layer": -0.352}, "r2SCAN": {"vacuum_step_hafnia_less_silica_eV": -2.193, "slab_gap_eV": 2.457, "highest_filled_state_shares": {"Si": 0.02, "O": 0.37, "Hf": 0.0, "B": 0.0, "Ag": 0.61}, "lowest_empty_state_shares": {"Si": 0.0, "O": 0.4, "Hf": 0.6, "B": 0.0, "Ag": 0.0}, "threshold_shift_V": 0.667, "largest_force_left_eV_per_angstrom": 0.116, "dopants": {"Ag": {"effective_coordination_number": 1.98, "oxygen_bond_angstrom": 2.08, "share_of_its_oxygens_on_Si": 1.0, "share_of_its_oxygens_on_Hf": 0.25}, "B": {"effective_coordination_number": 2.95, "oxygen_bond_angstrom": 1.369, "share_of_its_oxygens_on_Si": 0.53, "share_of_its_oxygens_on_Hf": 0.33}}, "Si_O_Si_bridges": 41, "oxygens_on_one_Si": 13, "O_O_bonds": 0}, "structure_from_the_learned_potentials": {"cell_angstrom": [10.5, 10.5, 29.0], "elements": "Si Si O O Si O Si O Si Si O O O O O O Si O O Si O O Si O O O O O Si O O O O Si O O Si Si O O Si O Si Si O O Si Si O O O O O O Si O O O O O O O Si O O Si O Si Si O O Si O O O Hf Hf O Hf Hf O Hf Hf O O O O O O Hf O O O O O O O O O Hf Hf O O O Hf Hf O O O Hf O O O O Hf O Hf O O Hf Hf O Hf Hf Hf Hf O O O O O Hf O Hf O O O O O Hf O O O Hf B O O Ag O O B O O B B Ag O B O B O O", "tags": "101011110001111000100001101100000001100111100011101010011100011000010001112212221112122122111221222121121112122221211122121121211122221121211122111111111111111111", "positions_angstrom": [[2.895, 6.983, 15.063], [3.743, 7.962, 6.408], [10.134, 9.34, 11.07], [6.683, 7.696, 8.303], [9.528, 5.842, 11.689], [1.441, 7.906, 9.804], [3.174, 8.475, 12.595], [2.69, 5.603, 9.447], [7.82, 4.75, 7.461], [2.595, 2.684, 7.737], [5.491, 1.182, 6.574], [2.321, 9.293, 11.494], [6.169, 6.331, 13.425], [3.767, 9.595, 13.629], [5.713, 10.207, 10.867], [7.615, 5.301, 8.979], [2.109, 6.927, 8.717], [10.08, 1.79, 8.573], [6.388, 6.624, 10.773], [6.416, 6.373, 9.187], [4.412, 10.348, 8.536], [3.906, 3.559, 8.056], [4.159, 0.345, 7.0], [6.889, 8.604, 12.453], [4.41, 7.7, 11.925], [9.396, 4.462, 7.297], [4.25, 6.123, 15.15], [4.115, 1.616, 10.636], [6.806, 7.455, 6.691], [1.114, 6.364, 7.585], [6.284, 1.548, 9.07], [2.072, 2.208, 9.173], [2.573, 7.153, 5.556], [4.028, 4.717, 9.177], [5.128, 5.672, 8.524], [1.773, 6.186, 15.934], [9.307, 8.404, 9.93], [6.64, 1.864, 7.505], [7.368, 5.939, 6.435], [6.712, 5.782, 16.038], [9.804, 0.272, 11.858], [10.03, 4.445, 11.252], [7.161, 9.746, 11.337], [9.496, 8.738, 6.763], [3.752, 9.564, 6.108], [1.523, 3.654, 7.064], [4.281, 2.913, 11.631], [0.805, 1.285, 9.561], [4.525, 4.166, 10.594], [0.493, 5.216, 5.368], [9.157, 6.321, 13.122], [6.892, 3.44, 7.228], [2.41, 7.342, 13.525], [9.544, 8.254, 8.324], [1.056, 6.641, 5.993], [9.365, 6.91, 10.515], [7.868, 9.102, 10.039], [0.149, 1.396, 11.044], [3.296, 7.754, 7.972], [2.926, 1.389, 6.846], [8.011, 1.134, 7.108], [8.185, 0.386, 11.876], [5.738, 5.545, 14.774], [10.473, 7.84, 5.81], [5.292, 7.533, 6.075], [9.605, 1.288, 7.079], [10.063, 10.273, 6.698], [5.092, 0.697, 9.769], [0.107, 3.94, 6.36], [7.954, 8.522, 6.221], [10.096, 2.412, 5.971], [5.96, 7.299, 12.173], [3.34, 2.382, 19.319], [7.044, 2.061, 16.175], [1.909, 3.991, 21.815], [8.628, 0.49, 23.197], [7.171, 2.224, 18.166], [4.627, 7.496, 21.622], [3.382, 0.492, 23.207], [6.042, 2.242, 22.096], [8.13, 7.635, 17.926], [1.732, 9.284, 18.357], [0.235, 2.245, 16.879], [9.879, 3.994, 21.611], [0.454, 2.189, 19.978], [9.878, 0.493, 21.615], [4.678, 2.245, 23.573], [5.714, 9.253, 19.991], [4.627, 0.496, 21.619], [0.795, 5.742, 22.097], [0.507, 9.336, 19.951], [7.484, 2.488, 13.885], [8.437, 2.309, 19.83], [9.876, 7.493, 21.612], [1.908, 7.494, 21.817], [3.201, 0.16, 17.607], [9.926, 2.245, 23.571], [7.486, 9.243, 23.621], [7.485, 5.738, 23.626], [7.04, 9.233, 18.479], [6.042, 9.242, 22.099], [9.218, 1.647, 15.268], [3.311, 5.442, 19.102], [2.235, 2.242, 23.632], [9.534, 7.407, 19.456], [9.606, 0.549, 19.569], [5.734, 5.876, 19.923], [2.236, 9.243, 23.631], [0.39, 7.622, 17.996], [3.38, 7.492, 23.209], [7.157, 0.492, 21.805], [4.628, 4.0, 21.621], [1.907, 0.492, 21.819], [3.168, 9.373, 19.811], [0.795, 2.242, 22.1], [5.807, 2.096, 19.922], [6.842, 5.971, 18.01], [8.54, 5.516, 19.172], [9.927, 9.238, 23.571], [8.631, 7.488, 23.198], [9.844, 3.849, 19.454], [7.484, 2.24, 23.62], [4.235, 0.651, 19.568], [4.324, 7.524, 19.503], [0.794, 9.241, 22.1], [1.64, 5.918, 18.042], [7.158, 3.992, 21.806], [5.618, 7.66, 17.983], [6.034, 3.996, 18.119], [0.41, 0.499, 17.854], [7.154, 7.49, 21.813], [3.38, 3.992, 23.208], [9.926, 5.739, 23.568], [8.63, 3.989, 23.196], [0.523, 5.74, 19.859], [0.958, 1.77, 15.067], [4.677, 5.743, 23.583], [2.848, 7.609, 18.11], [2.234, 5.743, 23.628], [4.571, 3.923, 19.536], [0.886, 3.978, 17.79], [8.488, 9.178, 19.888], [4.679, 9.245, 23.577], [6.04, 5.74, 22.104], [10.342, 1.291, 14.459], [10.294, 0.445, 13.399], [5.679, 3.984, 14.387], [1.308, 3.828, 12.068], [4.608, 10.37, 15.675], [1.395, 10.258, 9.451], [7.842, 2.071, 15.118], [9.053, 3.059, 17.613], [5.723, 2.684, 12.386], [1.666, 9.189, 10.284], [3.808, 9.502, 14.974], [0.059, 6.047, 14.614], [3.145, 8.508, 15.669], [6.266, 3.066, 13.557], [3.108, 3.14, 12.652], [4.412, 0.141, 16.98], [5.493, 0.398, 17.847], [8.12, 0.386, 18.093]]}, "structure_after_r2SCAN": {"cell_angstrom": [10.5, 10.5, 29.0], "elements": "Si Si O O Si O Si O Si Si O O O O O O Si O O Si O O Si O O O O O Si O O O O Si O O Si Si O O Si O Si Si O O Si Si O O O O O O Si O O O O O O O Si O O Si O Si Si O O Si O O O Hf Hf O Hf Hf O Hf Hf O O O O O O Hf O O O O O O O O O Hf Hf O O O Hf Hf O O O Hf O O O O Hf O Hf O O Hf Hf O Hf Hf Hf Hf O O O O O Hf O Hf O O O O O Hf O O O Hf B O O Ag O O B O O B B Ag O B O B O O", "tags": "101011110001111000100001101100000001100111100011101010011100011000010001112212221112122122111221222121121112122221211122121121211122221121211122111111111111111111", "positions_angstrom": [[2.819, 6.972, 14.947], [3.743, 7.962, 6.408], [10.123, 9.314, 11.061], [6.683, 7.696, 8.303], [9.459, 5.761, 11.617], [1.428, 7.908, 9.786], [3.149, 8.476, 12.488], [2.694, 5.607, 9.446], [7.82, 4.75, 7.461], [2.595, 2.684, 7.737], [5.491, 1.182, 6.574], [2.305, 9.34, 11.424], [6.053, 6.353, 13.391], [3.752, 9.58, 13.525], [5.71, 10.219, 10.862], [7.615, 5.301, 8.979], [2.109, 6.927, 8.717], [10.08, 1.79, 8.573], [6.414, 6.611, 10.773], [6.416, 6.373, 9.187], [4.412, 10.348, 8.536], [3.906, 3.559, 8.056], [4.159, 0.345, 7.0], [6.841, 8.61, 12.458], [4.376, 7.702, 11.807], [9.396, 4.462, 7.297], [4.109, 6.021, 15.068], [4.082, 1.607, 10.611], [6.806, 7.455, 6.691], [1.114, 6.364, 7.585], [6.284, 1.548, 9.07], [2.072, 2.208, 9.173], [2.573, 7.153, 5.556], [4.028, 4.717, 9.177], [5.128, 5.672, 8.524], [1.654, 6.239, 15.822], [9.295, 8.382, 9.925], [6.64, 1.864, 7.505], [7.368, 5.939, 6.435], [6.579, 5.799, 15.968], [9.8, 0.246, 11.834], [9.983, 4.374, 11.18], [7.147, 9.742, 11.339], [9.496, 8.738, 6.763], [3.752, 9.564, 6.108], [1.523, 3.654, 7.064], [4.25, 2.897, 11.609], [0.802, 1.288, 9.55], [4.52, 4.157, 10.59], [0.493, 5.216, 5.368], [9.012, 6.218, 13.042], [6.892, 3.44, 7.228], [2.357, 7.35, 13.411], [9.544, 8.254, 8.324], [1.056, 6.641, 5.993], [9.377, 6.882, 10.487], [7.853, 9.069, 10.057], [0.146, 1.372, 11.035], [3.296, 7.754, 7.972], [2.926, 1.389, 6.846], [8.011, 1.134, 7.108], [8.184, 0.371, 11.875], [5.623, 5.523, 14.698], [10.473, 7.84, 5.81], [5.292, 7.533, 6.075], [9.605, 1.288, 7.079], [10.063, 10.273, 6.698], [5.086, 0.704, 9.762], [0.107, 3.94, 6.36], [7.954, 8.522, 6.221], [10.096, 2.412, 5.971], [5.918, 7.314, 12.13], [3.194, 2.405, 19.175], [7.032, 2.038, 16.028], [1.727, 4.014, 21.699], [8.447, 0.513, 23.081], [7.055, 2.249, 18.014], [4.445, 7.519, 21.506], [3.2, 0.515, 23.09], [5.861, 2.265, 21.98], [7.981, 7.655, 17.832], [1.582, 9.316, 18.258], [0.185, 2.265, 16.79], [9.698, 4.017, 21.495], [0.303, 2.217, 19.866], [9.696, 0.516, 21.499], [4.496, 2.268, 23.457], [5.549, 9.283, 19.875], [4.446, 0.519, 21.503], [0.614, 5.765, 21.981], [0.332, 9.336, 19.844], [7.529, 2.6, 13.778], [8.281, 2.348, 19.706], [9.695, 7.516, 21.496], [1.726, 7.517, 21.7], [3.064, 0.166, 17.478], [9.744, 2.268, 23.455], [7.304, 9.266, 23.504], [7.304, 5.761, 23.51], [6.89, 9.252, 18.375], [5.861, 9.265, 21.983], [9.246, 1.743, 15.154], [3.174, 5.461, 18.975], [2.053, 2.265, 23.516], [9.393, 7.441, 19.333], [9.443, 0.578, 19.455], [5.579, 5.888, 19.817], [2.054, 9.266, 23.515], [0.242, 7.656, 17.872], [3.198, 7.515, 23.092], [6.976, 0.515, 21.689], [4.446, 4.023, 21.505], [1.726, 0.515, 21.702], [3.0, 9.413, 19.713], [0.613, 2.265, 21.984], [5.648, 2.12, 19.818], [6.701, 5.989, 17.921], [8.402, 5.528, 19.055], [9.745, 9.261, 23.455], [8.45, 7.512, 23.082], [9.709, 3.88, 19.333], [7.303, 2.263, 23.504], [4.088, 0.677, 19.447], [4.17, 7.544, 19.386], [0.612, 9.264, 21.984], [1.505, 5.959, 17.919], [6.976, 4.015, 21.69], [5.468, 7.67, 17.885], [5.905, 4.007, 18.006], [0.267, 0.518, 17.778], [6.973, 7.513, 21.697], [3.198, 4.015, 23.091], [9.745, 5.762, 23.452], [8.449, 4.012, 23.08], [0.376, 5.777, 19.746], [0.998, 1.654, 15.057], [4.496, 5.766, 23.467], [2.701, 7.646, 18.014], [2.053, 5.766, 23.511], [4.429, 3.934, 19.409], [0.77, 4.028, 17.673], [8.318, 9.198, 19.789], [4.498, 9.268, 23.461], [5.859, 5.763, 21.988], [10.376, 1.256, 14.406], [10.298, 0.382, 13.379], [5.636, 3.967, 14.312], [1.28, 3.827, 12.057], [4.511, 10.406, 15.569], [1.352, 10.253, 9.391], [7.864, 2.128, 14.994], [8.968, 3.043, 17.509], [5.707, 2.641, 12.335], [1.651, 9.202, 10.223], [3.776, 9.487, 14.865], [-0.023, 5.986, 14.476], [3.154, 8.471, 15.559], [6.258, 3.081, 13.473], [3.096, 3.13, 12.644], [4.285, 0.167, 16.867], [5.357, 0.442, 17.736], [7.967, 0.4, 18.004]]}, "run_times": ["melt and quench of 2 cells with the learned potential PET-MAD, 64 runs (162 atoms): 2,825 to 5,617 s each on 4 vCPUs (AMD EPYC, Intel Xeon).", "r²SCAN relaxation, 127 runs (162 atoms): 125 to 1,172 s each on 16 vCPUs (AMD EPYC, Intel Xeon).", "HSE06 single point, 4 runs (162 atoms): 470 to 717 s each on 16 vCPUs (AMD EPYC, Intel Xeon)."]}